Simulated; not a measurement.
{"formula": "AgVO3", "space_group": "Cm", "property": "point defect", "of": {"defect": "C on O's site", "site": ["O", "2a", 0.4279, 0, 0.8517]}, "method": {"name": "r²SCAN supercell at one k-point, searched from several starting structures in PBEsol, relaxed in VASP, given its energies by single points in our DFT code, corrected for its size, and set against HSE06's band edges", "program": "VASP 6.6.1 for the supercells' structures, with our DFT code for their energies, our DFT code for the band edges and the permittivity, our DFT code for the search for higher spins, and pydefect 0.10.1 for the correction", "known_error": "Twenty-four acceptors' levels were 0.26 eV from measured ones on average, and mostly too deep; formation energies were 0.5 eV off for Schottky and Frenkel pairs, nearly all in halides, and a like calculation of neutral oxygen vacancies was 0.8 eV off. All those tests but the oxygen vacancies' had VASP's energies for the supercells, and not our DFT code's. For those energies the cells weren't relaxed again in our DFT code, which would usually change the energies only slightly. A capture's relaxation and emission peak are more sensitive to that."}, "notes": ["The remaining notes are on the crystal's structure and ground state.", "r²SCAN puts Cu's and Ag's filled d levels too high, so such a compound's gap is typically 0.8 to 1.5 eV too narrow, and can close."], "caution": "Some of these results are doubtful; see the notes after them.", "values": {"host_band_gap_eV": 2.85, "stable_charges": null, "transition_levels": [{"charges": "+4/+3", "above_valence_band_eV": 0.68, "below_conduction_band_eV": 2.17}, {"charges": "+3/+2", "above_valence_band_eV": 1.17, "below_conduction_band_eV": 1.69}, {"charges": "+2/+1", "above_valence_band_eV": 1.6, "below_conduction_band_eV": 1.25}, {"charges": "+1/0", "above_valence_band_eV": null, "below_conduction_band_eV": null}, {"charges": "0/-2", "above_valence_band_eV": null, "below_conduction_band_eV": null}], "formation_energy_with_fermi_level_at_valence_band_top_eV": {"+4": 1.18, "+3": 1.86, "+2": 3.02, "+1": 4.62, "0": null, "-1": 9.01, "-2": 11.38}, "formation_energy_with_fermi_level_in_mid_gap_eV": 5.87, "growth_for_these_energies": {"chemical_potentials_from_elements_at_0_K_eV": {"C": -1.98, "O": -1.05}, "in_equilibrium_with": ["elemental Ag", "solid AgV₃O₈ from the Materials Project", "solid CO₂ from the Materials Project"]}, "unpaired_electrons": {"+4": 0, "+3": 1, "+2": 2, "+1": 1, "0": 2, "-2": 0}}, "structure": {"cell": {"a": 18.106, "b": 3.553, "c": 8.012, "beta": 104.64}, "sites": [["Ag", "2a", 0, 0, 0], ["Ag", "2a", 0.0988, 0, 0.7311], ["Ag", "2a", 0.2973, 0, 0.9079], ["Ag", "2a", 0.5508, 0, 0.3697], ["V", "2a", 0.2294, 0, 0.4303], ["V", "2a", 0.4205, 0, 0.6383], ["V", "2a", 0.6772, 0, 0.0944], ["V", "2a", 0.8719, 0, 0.3021], ["O", "2a", 0.1428, 0, 0.4645], ["O", "2a", 0.2005, 0, 0.1529], ["O", "2a", 0.2894, 0, 0.6247], ["O", "2a", 0.3601, 0, 0.3651], ["O", "2a", 0.4279, 0, 0.8517], ["O", "2a", 0.5129, 0, 0.6302], ["O", "2a", 0.5852, 0, 0.104], ["O", "2a", 0.6712, 0, 0.8814], ["O", "2a", 0.7389, 0, 0.3607], ["O", "2a", 0.8126, 0, 0.1024], ["O", "2a", 0.8989, 0, 0.575], ["O", "2a", 0.9587, 0, 0.27]], "relaxed_in": "r²SCAN", "starting_structure": "a calculated one from the Materials Project"}, "ground_state": {"method": "r²SCAN", "program": "our DFT code", "energy_above_hull_meV_per_atom": 0, "magnetic_order": "none"}, "notes_on_the_results": {"notes": ["Charges from +4 to −2 were calculated, in a supercell of 80 atoms whose images lie 10.5 Å apart. There, at one mean-value k-point, away from Γ, VASP relaxed 27 defect structures with PBEsol, and then, with r²SCAN, the best at each charge that the defect held. A relaxation stops, often at its first step in the second functional, once it is predicted to gain under 4 meV more in the first or 8 meV in the second, and that gain is counted. One that runs out of steps may have up to 50 meV left. The size correction (after Kumagai and Oba) uses a static permittivity of 11 to 22 by axis. Of three sites it is on the one that is lowest at a charge of −2, by 0.96 and 1.15 eV in PBEsol. Its other charges were started only there, and on another site its levels may differ. Of the twelve sites that O has, only three were calculated.", "Aligned by the mean electrostatic potential, HSE06's valence-band top lies 0.70 eV below r²SCAN's, and its conduction-band bottom 0.45 eV above r²SCAN's, whose gap is 1.70 eV with the supercell's settings. Unless it is said below, a deep level stays put while those edges move, so its depth changes by that edge's shift.", "The formation energies and levels are from single points in our DFT code with r²SCAN, at the same k-point, on the structures that VASP relaxed: the perfect cell's and the defect's at charges of +4, +3, +2, +1, 0, −1 and −2. The elements' energies are our DFT code's too, as the chemical potentials are. The structures, the spins, the orbitals that decide which states count and the relaxation that follows a capture are VASP's. So are r²SCAN's own gap and band edges above, and the energy by which the perfect crystal traps a carrier, which therefore compares only roughly with the energies here.", "At a charge of −2, it has 1 V at 1.75 Å and 3 Ag at 2.12 Å, where O had 1 V at 1.68 Å, and lies 0.3 Å off the site, and one Ag atom has moved 0.8 Å towards the defect's site. At a charge of 0, with two unpaired electrons and 79% of the atoms' spin on two V, it has 1 O at 1.28 Å, where O had 1 V at 1.68 Å (of which 1 V is now 1.93 Å away), and lies 1.0 Å off the site. At a charge of +1, with one unpaired electron and 77% of the atoms' spin on one V, it has 1 O at 1.23 Å, where O had 1 V at 1.68 Å (of which 1 V is now 1.94 Å away), and lies 1.1 Å off the site, and one O atom has moved 0.9 Å off its site. At a charge of +2, with two unpaired electrons and 67% of the atoms' spin on one V, it has 1 O at 1.20 Å, where O had 1 V at 1.68 Å (of which 1 V is now 2.09 Å away), and lies 1.1 Å off the site, and one V atom has moved 0.8 Å off its site. At a charge of +3, with one unpaired electron and 71% of the atoms' spin on one V, it has 1 O at 1.21 Å, where O had 1 V at 1.68 Å (of which 1 V is now 2.68 Å away), and lies 0.6 Å off the site, and one O atom has moved 1.7 Å towards the defect's site.", "By these energies the crystal can't form from O₂ at 1000 K and 1 bar (−1.10 eV for O), so the growth that needs the least of that gas is taken, whether or not it is the best.", "Where a closed shell's last filled and first empty orbitals lay close in energy and were at least partly localised, our DFT code relaxed it in r²SCAN both without spin and as a triplet. For the charge of +4, where they lay 0.74 eV apart, the triplet puts a hole into the valence band, and so isn't counted as a state of the defect; its total energy is 0.46 eV higher than the closed shell's. For the charge of +2, where they lay 0.69 eV apart, the triplet was then relaxed in VASP too, and there it lies 0.16 eV lower than the closed shell, and so takes its place. For the charge of 0, where they lay 0.27 eV apart, the triplet was then relaxed in VASP too, and there it lies 0.38 eV lower than the closed shell, and so takes its place. The same test on that triplet gave a quintet, which puts an electron into the conduction band, and so isn't counted as a state of the defect; its total energy is 0.15 eV higher than the triplet's. For the charge of −2, where they lay 0.45 eV apart, the triplet puts an electron into the conduction band, and so isn't counted as a state of the defect; its total energy is 0.34 eV higher than the closed shell's. No state with opposed spins and no net moment was sought.", "These numbers aren't settled, and are only for information. With the Fermi level at the valence-band top, the formation energy came out at 6.57 eV at a charge of 0. Counted from the valence-band top, the runs put the level (+1/0) at 1.94 eV and the level (0/−2) at 2.41 eV.", "The energy at a charge of 0 and the levels beside it aren't settled, since they turn on whether one of its orbitals shifts with a band edge from r²SCAN to HSE06. The size correction reaches 1.6 eV, so the energy at a charge of +4 is less sure. The level (+4/+3) lies inside r²SCAN's own valence band, and would leave the gap if it moved with that edge to HSE06's. Its structure at a charge of +4 isn't described here, and may differ by bonds that are broken or made. No charge more positive than +4 was calculated, though it may reach one, so a level may be missing, and the formation energy too high. Each charge's spin was chosen at a k-point that splits degenerate levels, and in PBEsol unless another came close there or a triplet was run as above, so a higher one may be the true one. Only the nearest neighbours are listed, so longer bonds may be left out. In such a compound of V, HSE06's gap may be too wide as well as too narrow, and the levels' depths err with it. The edges' error also passes into the formation energies of charged states, and of those with a shallow or localised carrier.", "With two or more holes, this defect may have a lower structure than the search found, since the atoms around it can then bond or move in more ways than were tried. So the values that this is likeliest to change aren't given, and the others are for the structures that were found."]}, "run_times": {"this_property": ["Our DFT code, r²SCAN single point, 9 runs: from 25 s (20 atoms, 60 k-points) to 2.4 min (80 atoms, 1 k-point, spin-polarised, charged cell) on 4 vCPUs, summing to 9.7 min.", "Our DFT code, HSE06 single point with band energies (20 atoms, 60 k-points, bands at 4 k-points): 3.6 min on 16 vCPUs (AMD EPYC).", "Our DFT code, r²SCAN single point with band energies (20 atoms, 96 k-points, bands at 4 k-points): 27 s on 4 vCPUs (AMD EPYC).", "Our DFT code, r²SCAN DFPT Γ-point phonons, permittivity and Born charges with their ground state (20 atoms, 80 k-points, further k-points of its own for the field's response): 7 s on one H100 GPU.", "pydefect, finite-size charge corrections, 34 runs: 2 to 3 s each on 4 vCPUs, summing to 82 s.", "Our DFT code, r²SCAN relaxation of a supercell's atoms, to compare its spins, 10 runs (80 atoms, 1 k-point): from 2.2 min (3 steps) to 33 min (spin-polarised, 14 steps) on 4 vCPUs (Intel Xeon), summing to 1.9 h.", "Its runs, timed or not, include those on the perfect crystal, and any on an element, but not those behind its hull of competing phases."]}}